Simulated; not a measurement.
{"formula": "CdAt2", "space_group": "P-3m1", "property": "effective masses", "method": {"name": "r²SCAN+rVV10 without spin–orbit coupling or phonons, as the bare bands' conductivity masses, averaged over each edge's carriers at 300 K", "program": "The DFT code and BoltzTraP2 26.3.1", "known_error": "Without spin–orbit coupling, masses in compounds of Tl, Pb, Bi, Po or At can be far off, and in our tests on two lead chalcogenides were about four times the measured ones or more."}, "notes": ["A carrier's mass is the harmonic mean over directions.", "The distance to the next band is the least at one k-point, among the states within 0.1 eV of the edge.", "Spin–orbit coupling on its heavy atoms can change the masses markedly.", "Coordinates of k are in the reciprocal axes of the conventional cell.", "The remaining notes are on the crystal's structure and ground state.", "Nearly all the compounds of At from which the hull is built are copies of like elements' compounds, so a missing competing phase is likelier than usual.", "Spin–orbit coupling, left out unless a result names it, is strong in At. In our r²SCAN tests it raised four astatides' formation energies by 0.2 eV per At atom, lowered KAtF₄'s by as much, and narrowed the astatides' gaps by up to 0.9 eV.", "The gap in r²SCAN+rVV10 is typically 20 to 30% too narrow, by our tests.", "With spin–orbit coupling a gap in r²SCAN+rVV10 is usually too narrow, so it needn't be nearer the real one than the gap without."], "structure": {"cell": {"a": 4.35, "c": 7.065}, "sites": [["Cd", "1a", 0, 0, 0], ["At", "2d", "1/3", "2/3", 0.2534]], "relaxed_in": "r²SCAN+rVV10", "starting_structure": "a guess, made by putting other elements into another crystal's structure, with its cell estimated from like compounds, by learned potentials and a fit to DFT's volumes"}, "values": {"electron_mass_mₑ": 0.14, "electron_masses_by_direction_mₑ": {"in the ab plane": 0.14, "along c": 0.15}, "electron_density_of_states_mass_mₑ": 0.14, "effective_density_of_conduction_states_at_300_K_per_cm3": 1.3e+18, "conduction_bottom_at": "Γ", "distance_to_the_next_conduction_band_eV": 2.32, "hole_mass_mₑ": 0.7, "hole_masses_by_direction_mₑ": {"in the ab plane": 0.53, "along c": 1.9}, "hole_density_of_states_mass_mₑ": 4.0, "effective_density_of_valence_states_at_300_K_per_cm3": 2e+20, "valence_top_at": "near k = (0.1, 0, 0.24)", "distance_to_the_next_valence_band_eV": 0.0}, "ground_state": {"method": "r²SCAN+rVV10", "program": "dft", "energy_above_hull_meV_per_atom": 0, "magnetic_order": "none"}, "run_times": {"this_property": ["r²SCAN+rVV10 single point with band energies, 7 runs (3 atoms, 108 k-points): from 8 s (bands at 54 k-points) to 38 s (bands at 320 k-points) on 4 vCPUs (Intel Xeon), summing to 2.8 min.", "BoltzTraP2, band interpolation and Boltzmann transport (3 atoms, 6 bands, 806 irreducible k-points): 34 s on 4 vCPUs (AMD EPYC).", "Together these used 13 vCPU-minutes."]}}